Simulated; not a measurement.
{"material": "amorphous SiO₂/largely crystalline HfO₂ with an oxide layer of 50% Ca and 50% Nb, at 3.6×10¹⁴ cations/cm²", "family": "thinner and thicker dipole layers between amorphous silica and largely crystalline hafnia", "design": {"dopant": "Ca", "codopant": "Nb", "share": 50, "cations": 4}, "added_cations_1e14_per_cm2": {"Ca": 1.81, "Nb": 1.81}, "method": "Learned potentials made this structure. NEP89 quenched the two films, and PET-MAD relaxed them, and then, with every mass set to 25 u, melted the middle of the stack at 5000 K, held it at 3200 K for 4.5 ps, cooled it to 1400 K in 9 ps and then to 100 K, and relaxed it. r²SCAN at 500 eV (PAW, Γ point, dipole correction) then relaxed it for up to 12 steps, towards 0.12 eV/Å. Atoms tagged 0 stayed where the potentials put them, and those tagged 2 moved as one body. The undoped stacks' and crystalline oxides' values were calculated beforehand in the DFT code, with the same PAW files. A threshold shift is the vacuum step of a blank, which is the same stack with a layer of HfO₂, less this stack's. The blank's layer has as many cations as this one. What HSE06 adds to the blank is taken from a blank with eight. No cell was tested for whether bonds still join the silica to the hafnia.", "check_against_measurements": "At this dose the method failed its check. With La, Al and Y, mean shifts from the blank were 0.165 V off, where predicting no shift gives 0.166, though the three came out in the measured order. From the stack with no layer, which wasn't the check's zero, they were 0.05 V off. The measured values were interpolated or scaled from other doses, and the other elements and quantities are unchecked at this one. No measured shift was compared for Ca. No measured shift was compared for Nb.", "limits": "There is no silicon channel, gate metal or fixed charge, and the layer was put at the interface by hand. The potentials have no explicit long-range electrostatics. PET-MAD's energies favour large dipoles more than r²SCAN's do, so it probably exaggerates differences between layers. The slab's free faces can set its gap. The melt's height is fixed by an assumed volume for each oxide, which the added thickness mostly repeats.", "note": "This is one small glass. Its step scatters from glass to glass by 0.6 to 1.2 V, depending on the layer, so only the mean of many is a prediction. A state's shares are as the DFT code divides it among the atoms, and another division would give other shares.", "zero_of_the_shifts": "The blank only adds HfO₂ to HfO₂, which should shift nothing, yet its vacuum step lies 0.21 ± 0.05 V from that of the stack with no layer, for an unknown cause. So the zero of these shifts is unsure by about that much, and those from the blank were mostly more negative than the measured ones.", "threshold_shift_of_all_cells_V": {"mean": -0.224, "standard_error": 0.067, "cells": 128, "mean_from_the_stack_with_no_layer": -0.011}, "r2SCAN": {"vacuum_step_hafnia_less_silica_eV": -1.531, "slab_gap_eV": 2.792, "highest_filled_state_shares": {"O": 0.94, "Si": 0.04, "Hf": 0.0, "Nb": 0.0, "Ca": 0.02}, "lowest_empty_state_shares": {"O": 0.29, "Si": 0.0, "Hf": 0.06, "Nb": 0.64, "Ca": 0.0}, "threshold_shift_V": 0.217, "largest_force_left_eV_per_angstrom": 0.096, "dopants": {"Ca": {"effective_coordination_number": 4.07, "oxygen_bond_angstrom": 2.339, "share_of_its_oxygens_on_Si": 0.78, "share_of_its_oxygens_on_Hf": 0.33}, "Nb": {"effective_coordination_number": 4.73, "oxygen_bond_angstrom": 1.933, "share_of_its_oxygens_on_Si": 0.18, "share_of_its_oxygens_on_Hf": 0.73}}, "Si_O_Si_bridges": 44, "oxygens_on_one_Si": 9, "O_O_bonds": 0}, "structure_from_the_learned_potentials": {"cell_angstrom": [10.5, 10.5, 28.0], "elements": "O Si O Si O O O Si Si Si Si O O O O O O O Si O O O O O O O O Si Si O O O Si Si Si Si O O O O O Si O Si Si O O Si O O O Si Si Si O O Si O O O O O O O O O O Si Si O O Si O O O O Hf O Hf O Hf O O O O O O O Hf O O O O Hf O Hf Hf Hf Hf Hf O O O O O O O O Hf Hf O O O O O O O O Hf Hf O O Hf O Hf O O Hf O Hf O Hf O O Hf O Hf O Hf Hf O Hf O O O O O Nb Ca O Nb O O Ca O", "tags": "11100011011101111000110011011101001011001111000111100000000100000100000112211211111112122112122122112222121111211122211212222222211211212212112211111111111", "positions_angstrom": [[2.82, 2.768, 12.753], [4.203, 2.504, 11.851], [7.645, 2.291, 10.409], [8.991, 2.382, 6.441], [5.299, 9.043, 7.34], [9.316, 6.219, 5.355], [0.182, 6.991, 13.452], [10.37, 10.409, 10.719], [4.609, 7.704, 7.923], [0.579, 5.406, 10.552], [8.508, 1.997, 11.793], [1.508, 0.226, 10.466], [9.418, 9.768, 7.703], [10.073, 1.426, 11.723], [7.026, 5.342, 9.772], [0.688, 6.964, 11.02], [4.347, 5.157, 9.62], [3.86, 3.095, 8.229], [1.38, 1.75, 6.8], [6.755, 5.609, 5.348], [5.014, 1.323, 12.648], [4.718, 7.828, 9.483], [10.026, 8.776, 5.354], [5.055, 3.831, 6.089], [5.789, 4.218, 16.951], [9.078, 0.469, 9.736], [8.08, 2.36, 7.795], [5.612, 5.15, 10.647], [8.178, 4.121, 14.185], [8.539, 7.591, 12.036], [10.437, 7.407, 7.553], [7.813, 0.651, 12.438], [5.292, 5.45, 6.021], [2.692, 6.386, 6.372], [2.664, 0.937, 9.534], [8.342, 5.941, 8.981], [1.783, 4.927, 14.118], [9.71, 5.409, 9.658], [0.071, 2.704, 6.714], [8.96, 0.892, 5.737], [1.822, 4.618, 9.806], [0.354, 5.369, 13.469], [8.261, 3.249, 12.779], [10.163, 7.792, 12.084], [9.948, 10.167, 6.205], [8.339, 5.241, 7.54], [8.464, 3.611, 5.522], [7.866, 1.34, 9.076], [0.002, 9.452, 12.178], [0.301, 4.665, 11.988], [5.213, 3.75, 11.504], [4.161, 2.634, 6.707], [5.199, 0.071, 7.855], [8.218, 5.172, 5.921], [0.951, 0.298, 6.202], [2.693, 2.35, 6.035], [10.4, 7.28, 5.922], [2.547, 5.174, 7.465], [3.906, 0.121, 8.834], [10.245, 8.904, 9.9], [8.208, 7.57, 8.822], [5.4, 6.366, 7.388], [3.919, 6.022, 5.338], [6.625, 0.3, 8.563], [1.715, 1.569, 8.364], [3.467, 1.94, 10.523], [4.995, 1.237, 6.729], [9.597, 8.398, 8.553], [3.162, 4.442, 8.793], [3.12, 7.67, 7.266], [1.366, 6.71, 5.521], [2.665, 3.559, 14.187], [8.424, 5.961, 18.143], [1.889, 9.666, 22.658], [1.89, 6.169, 22.662], [9.668, 4.744, 14.365], [1.426, 2.468, 17.172], [1.887, 2.666, 22.658], [6.636, 7.308, 13.298], [7.851, 3.168, 15.416], [4.175, 1.066, 18.547], [3.091, 2.952, 18.136], [10.433, 9.685, 18.857], [5.543, 6.193, 19.028], [5.909, 9.062, 12.366], [4.294, 4.419, 20.648], [0.33, 6.182, 19.049], [9.543, 4.424, 20.647], [3.04, 7.917, 22.234], [5.106, 9.7, 19.012], [8.049, 8.688, 17.415], [9.547, 7.916, 20.649], [0.25, 7.777, 16.982], [3.036, 0.917, 22.231], [6.814, 0.919, 20.845], [9.578, 4.466, 18.514], [0.454, 9.667, 21.128], [5.704, 6.168, 21.133], [4.386, 7.817, 18.508], [9.313, 7.715, 18.452], [9.54, 0.923, 20.646], [1.569, 4.419, 20.844], [9.58, 9.671, 22.596], [9.578, 2.671, 22.598], [3.529, 5.565, 16.671], [9.582, 6.168, 22.604], [5.01, 6.971, 14.302], [0.69, 4.441, 17.148], [1.733, 6.296, 17.502], [4.419, 4.549, 18.485], [6.818, 4.42, 20.842], [2.588, 8.313, 17.594], [0.268, 2.571, 18.979], [5.822, 6.369, 11.68], [4.29, 0.918, 20.648], [7.141, 6.168, 22.661], [4.331, 9.669, 22.606], [7.6, 0.631, 17.667], [6.76, 2.374, 16.88], [8.285, 0.919, 22.23], [5.191, 0.926, 16.921], [4.331, 6.166, 22.602], [8.29, 7.918, 22.232], [1.574, 7.918, 20.842], [3.036, 4.416, 22.232], [7.138, 2.67, 22.659], [6.821, 7.917, 20.844], [5.7, 2.67, 21.132], [7.14, 9.667, 22.659], [9.329, 1.023, 18.515], [6.959, 8.974, 14.596], [5.702, 9.667, 21.133], [5.497, 2.656, 18.992], [2.99, 6.1, 18.984], [0.451, 2.669, 21.129], [2.367, 0.522, 17.746], [8.288, 4.419, 22.232], [1.565, 0.918, 20.842], [6.57, 9.628, 16.528], [0.453, 6.169, 21.132], [6.653, 0.864, 15.089], [5.086, 5.383, 15.388], [4.296, 7.924, 20.651], [4.328, 2.668, 22.6], [1.888, 2.487, 15.15], [7.071, 5.346, 14.193], [1.359, 9.82, 15.258], [6.346, 0.111, 13.402], [1.167, 0.715, 13.44], [4.192, 3.896, 14.526], [1.178, 9.602, 17.012], [5.353, 8.111, 16.838], [0.012, 0.937, 16.892], [6.527, 8.372, 10.348], [8.349, 2.92, 18.148]]}, "structure_after_r2SCAN": {"cell_angstrom": [10.5, 10.5, 28.0], "elements": "O Si O Si O O O Si Si Si Si O O O O O O O Si O O O O O O O O Si Si O O O Si Si Si Si O O O O O Si O Si Si O O Si O O O Si Si Si O O Si O O O O O O O O O O Si Si O O Si O O O O Hf O Hf O Hf O O O O O O O Hf O O O O Hf O Hf Hf Hf Hf Hf O O O O O O O O Hf Hf O O O O O O O O Hf Hf O O Hf O Hf O O Hf O Hf O Hf O O Hf O Hf O Hf Hf O Hf O O O O O Nb Ca O Nb O O Ca O", "tags": "11100011011101111000110011011101001011001111000111100000000100000100000112211211111112122112122122112222121111211122211212222222211211212212112211111111111", "positions_angstrom": [[2.876, 2.765, 12.717], [4.251, 2.492, 11.815], [7.663, 2.298, 10.4], [8.991, 2.382, 6.441], [5.299, 9.043, 7.34], [9.316, 6.219, 5.355], [0.263, 6.986, 13.414], [10.384, 10.408, 10.714], [4.609, 7.704, 7.923], [0.598, 5.405, 10.527], [8.544, 1.995, 11.771], [1.521, 0.219, 10.458], [9.418, 9.768, 7.703], [10.104, 1.418, 11.712], [7.03, 5.328, 9.75], [0.737, 6.964, 10.979], [4.342, 5.155, 9.626], [3.86, 3.095, 8.229], [1.38, 1.75, 6.8], [6.755, 5.609, 5.348], [5.068, 1.31, 12.602], [4.708, 7.815, 9.482], [10.026, 8.776, 5.354], [5.055, 3.831, 6.089], [5.88, 4.167, 16.879], [9.1, 0.482, 9.725], [8.08, 2.36, 7.795], [5.623, 5.147, 10.629], [8.271, 4.112, 14.156], [8.596, 7.553, 12.02], [10.437, 7.407, 7.553], [7.847, 0.645, 12.397], [5.292, 5.45, 6.021], [2.692, 6.386, 6.372], [2.668, 0.938, 9.528], [8.342, 5.941, 8.981], [1.864, 4.925, 14.074], [9.71, 5.42, 9.663], [0.071, 2.704, 6.714], [8.96, 0.892, 5.737], [1.82, 4.595, 9.787], [0.429, 5.367, 13.435], [8.317, 3.252, 12.752], [10.218, 7.78, 12.051], [9.948, 10.167, 6.205], [8.339, 5.241, 7.54], [8.464, 3.611, 5.522], [7.874, 1.339, 9.073], [0.027, 9.444, 12.169], [0.342, 4.665, 11.962], [5.255, 3.738, 11.478], [4.161, 2.634, 6.707], [5.199, 0.071, 7.855], [8.218, 5.172, 5.921], [0.951, 0.298, 6.202], [2.693, 2.35, 6.035], [10.4, 7.28, 5.922], [2.547, 5.174, 7.465], [3.906, 0.121, 8.834], [10.234, 8.899, 9.906], [8.208, 7.57, 8.822], [5.4, 6.366, 7.388], [3.919, 6.022, 5.338], [6.625, 0.3, 8.563], [1.715, 1.569, 8.364], [3.494, 1.935, 10.501], [4.995, 1.237, 6.729], [9.597, 8.398, 8.553], [3.162, 4.442, 8.793], [3.12, 7.67, 7.266], [1.366, 6.71, 5.521], [2.749, 3.56, 14.143], [8.54, 5.924, 18.046], [1.982, 9.625, 22.582], [1.982, 6.127, 22.586], [9.754, 4.74, 14.344], [1.533, 2.43, 17.118], [1.98, 2.624, 22.583], [6.711, 7.29, 13.258], [7.972, 3.146, 15.384], [4.275, 1.027, 18.48], [3.197, 2.899, 18.08], [10.546, 9.646, 18.784], [5.633, 6.147, 18.95], [5.983, 9.043, 12.333], [4.387, 4.377, 20.573], [0.429, 6.147, 18.973], [9.636, 4.383, 20.572], [3.132, 7.876, 22.158], [5.22, 9.654, 18.938], [8.139, 8.657, 17.377], [9.64, 7.875, 20.573], [0.351, 7.748, 16.894], [3.129, 0.875, 22.155], [6.907, 0.878, 20.769], [9.68, 4.43, 18.433], [0.546, 9.625, 21.053], [5.797, 6.127, 21.057], [4.483, 7.775, 18.432], [9.421, 7.674, 18.371], [9.633, 0.882, 20.57], [1.662, 4.377, 20.768], [9.673, 9.629, 22.521], [9.671, 2.629, 22.522], [3.626, 5.528, 16.615], [9.674, 6.127, 22.528], [5.082, 6.953, 14.251], [0.795, 4.394, 17.088], [1.836, 6.258, 17.433], [4.516, 4.5, 18.412], [6.911, 4.378, 20.767], [2.693, 8.264, 17.513], [0.374, 2.526, 18.907], [5.855, 6.365, 11.654], [4.383, 0.876, 20.572], [7.234, 6.126, 22.586], [4.424, 9.628, 22.53], [7.723, 0.599, 17.581], [6.868, 2.337, 16.829], [8.378, 0.877, 22.154], [5.292, 0.868, 16.862], [4.424, 6.124, 22.526], [8.383, 7.876, 22.157], [1.666, 7.876, 20.767], [3.129, 4.374, 22.157], [7.23, 2.629, 22.584], [6.914, 7.875, 20.768], [5.793, 2.628, 21.056], [7.232, 9.625, 22.583], [9.442, 0.979, 18.444], [7.039, 8.957, 14.551], [5.794, 9.626, 21.058], [5.602, 2.611, 18.916], [3.079, 6.052, 18.918], [0.544, 2.627, 21.054], [2.478, 0.475, 17.676], [8.381, 4.377, 22.156], [1.658, 0.876, 20.766], [6.661, 9.598, 16.478], [0.546, 6.128, 21.057], [6.746, 0.851, 15.035], [5.189, 5.373, 15.344], [4.388, 7.882, 20.576], [4.42, 2.626, 22.525], [1.993, 2.48, 15.109], [7.164, 5.336, 14.167], [1.493, 9.81, 15.187], [6.393, 0.094, 13.37], [1.225, 0.699, 13.394], [4.279, 3.901, 14.465], [1.291, 9.563, 16.932], [5.459, 8.058, 16.769], [0.12, 0.897, 16.817], [6.53, 8.371, 10.311], [8.456, 2.876, 18.098]]}, "run_times": ["melt and quench of 2 cells with the learned potential PET-MAD, 64 runs (155 atoms): 2,238 to 5,243 s each on 4 vCPUs (AMD EPYC, Intel Xeon).", "r²SCAN relaxation, 128 runs (155 atoms): 98 to 640 s each on 16 vCPUs (AMD EPYC, Intel Xeon).", "HSE06 single point, 4 runs (155 atoms): 400 to 647 s each on 16 vCPUs (AMD EPYC)."]}